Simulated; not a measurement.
{"formula": "BaPt4Sn2", "space_group": "I4/mcm", "property": "Mössbauer parameters", "of": {"nucleus": "119Sn"}, "method": {"name": "r²SCAN", "program": "dft", "known_error": "In our tests its isomer shifts missed 27 measured ones by 0.12 mm/s on average, and its splittings were typically a quarter off, and too large for tin(II)."}, "notes": ["The parameters are for atoms at rest. Velocities are for the γ ray of 23.87 keV. The splitting has the sign of eQVzz, for the excited level's tabulated quadrupole moment Q of −132 mb (Stone, IAEA, INDC(NDS)-0833, 2021).", "The isomer shift is against CaSnO₃ or SnO₂, from the density at the nucleus by a straight line that is fitted to the measured shifts of 27 sites. How well it ranks similar crystals hasn't been tested.", "Spin–orbit coupling is left out, which can move the gradients at and beside Pt and Sn. In our tests it moved some heavy elements' by next to nothing, and Bi's in Bi₂Se₃ by over half.", "Where the asymmetry is near 1, the signs and Vzz's axis say little."], "values": {"sites": {"Sn": {"isomer_shift_mm_per_s": 1.47, "quadrupole_splitting_mm_per_s": -0.88, "Vzz_1e21_V_per_m2": 9.44, "asymmetry": 0.89, "Vzz_axis": "at right angles to c"}}}, "structure": {"cell": {"a": 8.403, "c": 8.382}, "sites": [["Ba", "4a", 0, 0, 0.25], ["Pt", "16l", 0.1479, 0.6479, 0.1629], ["Sn", "8h", 0.3518, 0.8518, 0]], "relaxed_in": "r²SCAN", "starting_structure": "a calculated one from the Alexandria database"}, "ground_state": {"method": "r²SCAN", "program": "dft", "energy_above_hull_meV_per_atom": 90, "magnetic_order": "none"}, "notes_on_the_results": {"notes": ["By Löwdin's projections, Sn's valence shell holds 1.38 s and 2.72 p electrons, of which the p orbital along the axis of Vzz holds 0.85 electrons, and the two across it 0.93 each on average. These counts move charge from anions to cations, so they compare only between sites with like neighbours, and to about 0.03 electron. In our tests an imbalance of under 0.2 electron followed the gradient poorly. In a few test crystals an s electron was worth about +3.6 mm/s of shift, and a p electron −0.4."]}, "run_times": {"this_property": ["r²SCAN single point with electric field gradients (14 atoms, 9×9×9 k-mesh): 23 s on 16 vCPUs (Intel Xeon).", "r²SCAN single point with electric field gradients (14 atoms, 7×7×7 k-mesh): 47 s on 4 vCPUs (Intel Xeon).", "r²SCAN single point (14 atoms, 7×7×7 k-mesh): 53 s on 4 vCPUs (Intel Xeon).", "Together these used 13 vCPU-minutes."]}}